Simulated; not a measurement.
{"formula": "HfTi2Ni4As4", "space_group": "Pm", "property": "band gap", "method": {"name": "HSE06, without phonons or spin–orbit coupling, but for the values that name the coupling", "program": "dft", "known_error": "In our tests HSE06 closed several narrow gaps, of up to 0.3 eV, and an optical one of 0.75 eV. A zero can also be false where the real crystal has a lower symmetry."}, "structure": {"cell": {"a": 6.246, "b": 3.7, "c": 7.087, "beta": 90.41}, "sites": [["Hf", "1a", 0, 0, 0], ["Ti", "1a", 0.4944, 0, 0.1355], ["Ti", "1b", 0.9365, 0.5, 0.6258], ["Ni", "1a", 0.0861, 0, 0.376], ["Ni", "1a", 0.6043, 0, 0.7534], ["Ni", "1b", 0.3156, 0.5, 0.8752], ["Ni", "1b", 0.8345, 0.5, 0.2565], ["As", "1a", 0.2326, 0, 0.6783], ["As", "1a", 0.7012, 0, 0.438], ["As", "1b", 0.2261, 0.5, 0.215], ["As", "1b", 0.696, 0.5, 0.9372]], "relaxed_in": "r²SCAN", "starting_structure": "a calculated one from the Open Quantum Materials Database"}, "values": {"band_gap_eV": 0.0, "band_gap_with_spin_orbit_eV": 0.0}, "ground_state": {"method": "r²SCAN", "program": "dft", "energy_above_hull_meV_per_atom": 11, "band_gap_eV": 0.0, "band_gap_with_spin_orbit_eV": 0.0, "magnetic_order": "none"}, "notes_on_the_results": {"notes": ["The valence and conduction bands overlap, by at least 0.41 eV.", "When HSE06 is made self-consistent with spin–orbit coupling, any gap is still under 0.05 eV.", "The remaining notes are on the crystal's structure and ground state.", "The crystal lies 11 meV per atom above another structure of this formula, one from OQMD in space group Pm too but with its atoms arranged differently."]}, "run_times": {"this_property": ["HSE06 single point with band energies (11 atoms, 96 k-points, bands at 13 k-points): 47 s on 16 vCPUs (AMD EPYC).", "HSE06+SOC single point with band energies (11 atoms, 96 k-points, bands at 3 k-points): 4.4 min on 32 vCPUs (AMD EPYC).", "Together these used 2.5 vCPU-hours."]}}